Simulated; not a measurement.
{"formula": "MgZrAu", "space_group": "P-62m", "property": "relaxed structure and formation energy", "method": {"name": "r²SCAN", "program": "our DFT code", "known_error": "On alloys and other crystals with few anions or none in our tests, it missed measured formation enthalpies by 0.05 eV per atom and volumes by 1.5% on average. Its competing phases and elements may have used any of our builds. Put on one zero, their energies agreed within 0.13 meV per atom in nine of ten, but about one magnetic run in fifty ended in another state."}, "notes": ["A learned potential took the relaxation's first steps, and DFT finished it. No distortion of lower symmetry was looked for, except any that an order of spins or orbitals brings, so the crystal may be unstable against one.", "The values with spin–orbit coupling rest on a further run, with no atom moved. All the others leave it out. In our tests on six compounds, our DFT code and VASP differed by 0.01 eV per atom on average in the coupling's effect on the formation energy.", "The hull is built from a list of measured and predicted phases of these elements, in the same method. Most of those were relaxed by a learned potential and then loosely by DFT, which in a few left the potential's cell as it was.", "In our tests the cohesive energies of 22 transition metals missed by 0.4 eV per atom on average, and a compound carries its elements' errors in proportion.", "The states at the Fermi level are averaged over about 0.1 eV.", "A label such as Au1 counts that element's sites, in the structure's order.", "The formation energy is relative to hcp Mg, ω-Zr (lower in r²SCAN than its usual form) and fcc Au."], "caution": "Some of these results are doubtful; see the notes after them.", "structure": {"cell": {"a": 6.947, "c": 4.272}, "sites": [["Mg", "3f", 0.247, 0, 0], ["Zr", "3g", 0.5828, 0, 0.5], ["Au", "1b", 0, 0, 0.5], ["Au", "2c", "1/3", "2/3", 0]], "relaxed_in": "r²SCAN", "before_relaxation": {"source": "a calculated one from the Open Quantum Materials Database", "space_group": "P-62m", "cell": {"a": 7.612, "c": 3.573}, "sites": [["Mg", "3f", 0.2668, 0, 0], ["Zr", "3g", 0.6056, 0, 0.5], ["Au", "1b", 0, 0, 0.5], ["Au", "2c", "1/3", "2/3", 0]]}}, "values": {"formation_energy_eV_per_atom": -0.476, "energy_above_hull_meV_per_atom": 34, "cohesive_energy_eV_per_atom": 4.08, "band_gap_eV": 0.0, "states_at_fermi_level_per_eV_per_atom": 0.87, "unenhanced_sommerfeld_coefficient_mJ_per_K2_per_mol_of_atoms": 2.05, "density_g_per_cm3": 8.72, "volume_Å3_per_atom": 19.84, "magnetic_order": "none", "formation_energy_with_spin_orbit_eV_per_atom": -0.518, "band_gap_with_spin_orbit_eV": 0.0, "states_at_fermi_level_with_spin_orbit_per_eV_per_atom": 0.86, "dimensions_of_bonding": 3, "is_polar": false, "nearest_neighbours_Å": {"Mg–Au": 2.67, "Zr–Au": 2.9}, "neighbours": {"Mg": "4 Au (2 at 2.67 and 2 at 2.74 Å), 2 Mg at 2.97 Å and 6 Zr (2 at 3.16 and 4 at 3.31 Å)", "Zr": "5 Au (1 at 2.90 and 4 at 2.99 Å), 6 Mg (2 at 3.16 and 4 at 3.31 Å) and 4 Zr at 3.61 Å", "Au1": "6 Mg at 2.74 Å and 3 Zr at 2.90 Å", "Au2": "3 Mg at 2.67 Å and 6 Zr at 2.99 Å"}, "lowest_mixture_of_other_formulas": [{"formula": "Mg2Zr3Au3", "space_group": "P6_3/mcm", "share_of_atoms": 0.667, "formation_energy_eV_per_atom": -0.527, "structure_is_by_analogy": true}, {"formula": "Mg3Au", "space_group": "P6_3cm", "share_of_atoms": 0.222, "formation_energy_eV_per_atom": -0.434, "structure_is_from": "the Materials Project"}, {"formula": "Zr3Au", "space_group": "Pm-3n", "share_of_atoms": 0.111, "formation_energy_eV_per_atom": -0.375, "structure_is_from": "the Materials Project"}], "energy_above_that_mixture_meV_per_atom": 13}, "notes_on_the_results": {"notes": ["The crystal's relaxation moved far from the starting structure.", "The crystal lies 34 meV per atom above another structure of this formula, one built by analogy with a form of ScMgAu, in space group P6_3/mmc. That structure has a formation energy of −0.510 eV per atom and 19.7 Å³ per atom, and is listed with 12 atoms in its primitive cell. On its own mesh of k-points, that structure's gap is zero in r²SCAN.", "No lower state came from starting with parallel or opposed spins."]}, "run_times": {"relaxation_and_ground_state": ["The learned potential PET-MAD, first guess at the structure, which DFT may not use (9 atoms): 12 s on 4 vCPUs (Intel Xeon).", "Our DFT code, r²SCAN single point, 9 runs: from 10 s (9 atoms, 288 k-points, light settings) to 37 s (18 atoms, 100 k-points, spin-polarised, light settings) on 4 vCPUs (AMD EPYC), summing to 2.9 min.", "Our DFT code, r²SCAN single point, 3 runs (18 atoms, 144 k-points, spin-polarised, light settings): 25 to 35 s each on 16 vCPUs (AMD EPYC), summing to 89 s.", "Our DFT code, r²SCAN relaxation, 3 runs (9 atoms): from 8 s (324 k-points, 5 steps) to 53 s (275 k-points, spin-polarised, 19 steps) on 16 vCPUs (AMD EPYC), summing to 1.9 min.", "Our DFT code, r²SCAN single point with band energies (9 atoms, 324 k-points, bands at 130 k-points): 12 s on 16 vCPUs (AMD EPYC).", "Our DFT code, r²SCAN single point with density of states (9 atoms, 175 k-points, 1,400-point k-mesh for the density of states): 24 s on 4 vCPUs (AMD EPYC).", "Our DFT code, r²SCAN+SOC single point with density of states (9 atoms, 175 k-points, 1,400-point k-mesh for the density of states): 29 s on 16 vCPUs (Intel Xeon).", "Together these used 79 vCPU-minutes."]}}